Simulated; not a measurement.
{"formula": "Ti2FeCoRh2Al2", "space_group": "P-4m2", "property": "plasma frequency and Fermi velocity", "method": {"name": "r²SCAN", "program": "The DFT code and BoltzTraP2 26.3.1", "known_error": "In our tests on 28 metals, its plasma frequencies missed the measured ones by 13% in the median and were mostly too high, most of all in the magnets Fe and FeSn, at 1.7 and 2.6 times the measured."}, "notes": ["BoltzTraP2 interpolated the bands from 105 irreducible k-points. The sums over the Fermi surface are at 300 K, without spin–orbit coupling. The plasma frequency is Drude's, unscreened. All electrons are taken to have one mean free path λ, which isn't calculated. Correlations that make electrons heavier are left out.", "These are the figures of the magnetic order that is given, and can change much with that order.", "The remaining notes are on the crystal's structure and ground state.", "r²SCAN can give a metal moments that are too large, or that the real one lacks, and can choose the wrong order."], "structure": {"cell": {"a": 4.204, "c": 5.951}, "sites": [["Ti", "2g", 0, 0.5, 0.2481], ["Fe", "1a", 0, 0, 0], ["Co", "1c", 0.5, 0.5, 0.5], ["Rh", "1b", 0.5, 0.5, 0], ["Rh", "1d", 0, 0, 0.5], ["Al", "2g", 0, 0.5, 0.7492]], "relaxed_in": "r²SCAN", "starting_structure": "a calculated one from the Open Quantum Materials Database"}, "values": {"plasma_frequency_eV": 2.18, "rms_fermi_velocity_1e5_m_per_s": 3.76, "resistivity_times_mean_free_path_1e-16_ohm_m2": 39.8, "lowest_plasma_frequency_eV": 2.16, "highest_plasma_frequency_eV": 2.22, "resistivity_times_mean_free_path_along_best_axis_1e-16_ohm_m2": 39.3, "resistivity_times_mean_free_path_along_worst_axis_1e-16_ohm_m2": 40.1}, "ground_state": {"method": "r²SCAN", "program": "dft", "energy_above_hull_meV_per_atom": 0, "magnetic_order": "antiferromagnetic"}, "notes_on_the_results": {"notes": ["The plasma frequency is 2.16 eV in the ab plane and 2.22 along c, with a root mean square of 2.18. On their own k-mesh, these sums have 0.17 states per eV and atom at the Fermi level.", "The resistivity times λ is 40.1 × 10⁻¹⁶ Ω m² in the ab plane and 39.3 along c, with a harmonic mean of 39.8."]}, "run_times": {"this_property": ["r²SCAN single point with band energies, 3 runs (16 atoms, 432 k-points, spin-polarised): from 34 s (bands at 48 k-points) to 96 s (bands at 320 k-points) on 16 vCPUs (AMD EPYC), summing to 2.9 min.", "BoltzTraP2, band interpolation and Boltzmann transport, 2 runs (16 atoms, 12 bands): 6 s (48 irreducible k-points) and 6 s (105 irreducible k-points) on 4 vCPUs (AMD EPYC).", "Together these used 47 vCPU-minutes."]}}